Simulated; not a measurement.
{"formula": "RbPuF4", "space_group": "Pnma", "property": "Bader charges", "method": {"name": "r²SCAN+U (U = 1 eV on Pu), with Bader's analysis of the density", "program": "our DFT code", "known_error": "In our tests on over 100 crystals, our DFT code's and VASP's mean charges of an element differed by 0.01 e in the median, and by about 0.3 e at most, in perchlorates, where our DFT code's match a calculation with all the electrons."}, "notes": ["A Bader charge is not an oxidation state: in a salt it's usually smaller, and in an alloy it also counts how the atoms share the space.", "Our own script averages the atoms' charges, and gives any maximum of the density on a bond between two like atoms of a non-metal or metalloid to those atoms.", "The values leave out spin–orbit coupling.", "The remaining notes are on the crystal's structure and ground state.", "r²SCAN+U can choose the wrong magnetic order, or give one to a crystal that really has none."], "caution": "The crystal's structure or ground state is in some doubt; see the notes after the results.", "structure": {"cell": {"a": 6.442, "b": 3.8, "c": 15.958}, "sites": [["Rb", "4c", 0.2249, 0.25, 0.198], ["Pu", "4c", 0.2515, 0.25, 0.9404], ["F", "4c", 0.0983, 0.25, 0.8107], ["F", "4c", 0.1085, 0.25, 0.3712], ["F", "4c", 0.1342, 0.25, 0.5394], ["F", "4c", 0.4886, 0.25, 0.4449]], "relaxed_in": "r²SCAN+U (U = 1 eV on Pu)", "starting_structure": "a calculated one from the Alexandria database"}, "values": {"mean_charges_e": {"Rb": 0.9, "Pu": 2.35, "F": -0.81}, "mean_basin_volumes_Å3": {"Rb": 23.9, "Pu": 17.4, "F": 14.1}}, "ground_state": {"method": "r²SCAN+U", "program": "our DFT code", "energy_above_hull_meV_per_atom": 0, "magnetic_order": "antiferromagnetic"}, "notes_on_the_results": {"notes": ["The remaining notes are on the crystal's structure and ground state.", "The ground state's moments on plutonium are the spins alone, without the orbital moments that spin–orbit coupling brings. The real moments on plutonium, and their order, may be quite different, or they may vanish."]}, "run_times": {"this_property": ["Our DFT code, r²SCAN+U single point with Bader charges (48 atoms, 75 k-points, spin-polarised): 2.4 min on 16 vCPUs (AMD EPYC)."]}}